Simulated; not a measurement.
{"formula": "Sr2Pt2Sn", "space_group": "C2/c", "property": "electric field gradients and quadrupole couplings", "method": {"name": "r²SCAN", "program": "dft", "known_error": "These runs use's own PAW data, which differ from the ground state's."}, "notes": ["The gradients are for atoms at rest. Vzz is the tensor's principal value of largest size. A coupling is the size of eQVzz/h, for the isotope's tabulated quadrupole moment Q (Stone, IAEA, INDC(NDS)-0833, 2021).", "Spin–orbit coupling is left out, which can move the gradients at and beside Pt and Sn. In our tests it moved some heavy elements' by next to nothing, and Bi's in Bi₂Se₃ by over half.", "We haven't compared a gradient at Pt with measurement, so the known error doesn't cover it."], "caution": "Some of these results are doubtful; see the notes after them.", "structure": {"cell": {"a": 10.184, "b": 5.981, "c": 8.441, "beta": 102.8}, "sites": [["Sr", "8f", 0.1491, 0.1386, 0.1481], ["Pt", "8f", 0.1344, 0.3652, 0.4985], ["Sn", "4e", 0, 0.6283, 0.25]], "relaxed_in": "r²SCAN", "starting_structure": "a calculated one, made by putting other elements into a structure from the Materials Project or the Crystallography Open Database and relaxing it with the learned potential PET-OMat"}, "values": {"sites": {"Sr": {"Vzz_1e21_V_per_m2": 6.49, "asymmetry": 1.0, "isotope": "87Sr", "quadrupole_coupling_size_MHz": 47.9, "highest_NQR_line_MHz": 7.29}, "Pt": {"Vzz_1e21_V_per_m2": 31.1, "asymmetry": 0.48, "Vzz_axis": "at 89° to its shortest bond (to Pt)"}, "Sn": {"Vzz_1e21_V_per_m2": 2.49, "asymmetry": 0.62}}}, "ground_state": {"method": "r²SCAN", "program": "dft", "energy_above_hull_meV_per_atom": 0, "magnetic_order": "none"}, "notes_on_the_results": {"notes": ["By Löwdin's projections in the DFT code, Pt's d orbitals hold 9.10 electrons, and dxy + dx²−y² − (dxz + dyz)/2 − dz² is −0.15, with z along the axis of Vzz. These counts move charge from anions to cations, so they compare only between sites with like neighbours, and to about 0.03 electron. A positive imbalance makes Vzz more positive, but uneven p orbitals, which aren't counted, often outweigh it.", "The gradient at Pt is what is left of large parts that cancel.", "At Sr and Sn, a coarser mesh of k-points may change the gradient by up to a quarter, or by 0.04 × 10²¹ V/m² where it is small.", "Where the asymmetry is near 1, Vzz's sign and axis say little."]}, "run_times": {"this_property": ["r²SCAN single point with electric field gradients (10 atoms, 1,568 k-points): 1.8 min on 16 vCPUs (Intel Xeon).", "r²SCAN single point with electric field gradients on a coarser k-mesh as a check (10 atoms, 784 k-points): 4.3 min on 4 vCPUs (Intel Xeon).", "r²SCAN single point (10 atoms, 405 k-points): 21 s on 16 vCPUs (AMD EPYC).", "Together these used 51 vCPU-minutes."]}}